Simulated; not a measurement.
{"step": "CH2CH2C(O)CHCCCH* → CH2CH2CO* + CHCCCH*", "face": "Ir(100)", "about": "Part of a network of reactions for the thermal atomic layer deposition of Ir on itself. The slab was cut from the crystal at rev-vdW-DF2's lattice (a = 3.859 Å), and is 7.7 Å thick, with its lowest 60% of atoms held. In rev-vdW-DF2 its surface energy is 22% above that of the lowest face that was tried, (111). In rev-vdW-DF2's tests of this slab with Cl, CO and an adatom, a finer k-mesh than the energies' moved an energy of adsorption by up to 0.009 eV (0.5%), a wider cell (where the site was the same) by 0.02 eV (0.9%), and more held layers by 0.06 eV (3.3%), where the percentages are of those energies' mean size. This face is as it was cut. A real clean Ir(100) takes on a denser, nearly hexagonal top layer, which many adsorbates undo, and which wasn't calculated.", "method": "Plane-wave PAW DFT in our DFT code. rev-vdW-DF2 made the structures and vibrations, from starts that learned potentials proposed, and r²SCAN+rVV10, optB88-vdW and RPBE are single points on those structures. optB88-vdW is close kin to rev-vdW-DF2, so their agreement shows little, and RPBE has no dispersion, so it binds large fragments too weakly. A star marks what is adsorbed. Each fragment is alone in its cell on a clean face, where a film that grows is crowded and rough. Energies are electronic, with no zero-point energy unless they say so. The slab is Ir80, with its lowest 48 atoms held, in a cell of 1.19 nm² by 25 Å, with a dipole correction. Its k-mesh is 2×2 shifted for structures and 3×3 shifted for energies, which are extrapolated from a Gaussian smearing of 0.2 eV. Each energy had a search for lower electronic states. rev-vdW-DF2's also tested for a magnet, and the other methods have spin only where it found one. Wavenumbers are with the slab held still, so by the reduced mass the stretch of a bond to one of its atoms is too low, by up to about half where that atom is much the lighter. Reactants and products are each at their lowest found, and apart, from runs that aren't among those timed here. Atoms count as bonded within 1.22 times the sum of their covalent radii plus 0.1 Å, and hollows of different stacking aren't told apart.", "search": "The learned potential PET-MAD began 18 scans and 40 guesses with the bonds half made, and refined the lowest, which it also tried at 24 other places. Another learned potential climbed from 32 copies of the lowest tops. DFT tried 2 of the lowest paths, and a lower one may exist. Moves between sites and conformers are taken to be faster than the step. One calculator jumped between all these structures, which is the likely cause of any warning on its trajectory's energy.", "known_errors": ["Against 15 barriers of small molecules on Ru, Rh, Ir and NiAl, derived from measurements (three are those of functionals that match molecular beams, one of them RPBE), the mean absolute error was 0.41 eV (46% of the mean size) in rev-vdW-DF2, 0.50 (55%) in r²SCAN+rVV10, 0.35 (39%) in optB88-vdW and 0.16 (18%) in RPBE. On average rev-vdW-DF2 put the 7 from the gas 0.56 eV (77%) too low, the 5 splittings on the surface 0.29 eV (31%) too low and the 3 recombinations 0.28 eV (22%) too high. In rev-vdW-DF2, 29 differences between them of over 0.2 eV (0.87 on average) were 58% off, and 86% had the right sign. So rev-vdW-DF2 missed our pass mark (0.2 eV and 25%, with differences under 50% off and 85% right in sign). RPBE met it. Trends between faces are barely tested. No measured case had a halogen, a precursor or a large ligand, or was on Mo or a silicide.", "A random 162 steps were searched again on PET-MAD alone, about three times as hard and from another seed. In rev-vdW-DF2 its top was over 0.1 eV lower (about 14% of a typical barrier) in 24, and that much higher in 11. Only 10 of the lower ones were converged saddles that lead to the products, and those were at most 0.5 eV lower.", "As a test of the program alone, VASP made r²SCAN+rVV10 single points on the same structures for 1099 steps of smaller fragments without spin. Its barriers differed from our DFT code's by a mean 0.004 eV (0.6% of their mean size), and by at most 0.03."], "outcome": "The top is a saddle that was converged on DFT's forces, with a negative curvature along its mode. DFT relaxations from its two sides gave the structures before and after it. Those could stop at 0.05 eV/Å, so either may be a shelf and no true minimum.", "top_above_the_reactants_eV": {"rev-vdW-DF2": 0.72, "r²SCAN+rVV10": 0.69, "optB88-vdW": 0.75, "RPBE": 0.71, "range": "0.06 eV, 8% of their mean size (0.06 eV without RPBE)"}, "reaction_energy_eV": {"rev-vdW-DF2": -0.47, "r²SCAN+rVV10": -0.51, "optB88-vdW": -0.46, "RPBE": -0.64, "range": "0.18 eV, 35% of their mean size (0.05 eV without RPBE)", "signs": "agree"}, "rates": {"about": "By transition-state theory, at kT/h over the highest in free energy of the top and the two sides, with no tunnelling, diffusion or count of equivalent paths. Where two fragments meet, a constant is per site, and is to be multiplied by both coverages. The adsorbate's atoms vibrate harmonically on a rigid slab, with imaginary modes and those under 50 cm⁻¹ raised to that, which understates the entropy of what is loosely bound.", "°C": [200, 300, 400], "forward": {"rev-vdW-DF2_zero_point_change_to_the_top_eV": -0.05, "rev-vdW-DF2_prefactor_over_the_top_at_300_°C_per_s": "5.7e+12", "log10_rate_constant_per_s": {"rev-vdW-DF2": [5.5, 6.8, 7.7], "r²SCAN+rVV10": [5.9, 7.1, 8.0], "optB88-vdW": [5.3, 6.6, 7.6], "RPBE": [5.6, 6.9, 7.8], "range": [0.6, 0.5, 0.4], "range_without_RPBE": [0.6, 0.5, 0.4]}}, "backward": {"rev-vdW-DF2_zero_point_change_to_the_top_eV": 0.02, "rev-vdW-DF2_prefactor_over_the_top_at_300_°C_per_s": "2.1e+12", "log10_rate_constant_per_s": {"rev-vdW-DF2": [-0.6, 1.6, 3.2], "r²SCAN+rVV10": [-0.7, 1.6, 3.2], "optB88-vdW": [-0.7, 1.6, 3.2], "RPBE": [-2.3, 0.2, 2.0], "range": [1.7, 1.4, 1.2], "range_without_RPBE": [0.1, 0.0, 0.0]}}}, "in_rev-vdW-DF2": {"apart": {"CH2CH2C(O)CHCCCH*": "C to 2 Ir (×3); C to 1 Ir (×3); O to 1 Ir", "CH2CH2CO*": "C to 1 Ir (×2); O to 1 Ir", "CHCCCH*": "C to 2 Ir (×4)"}, "along_the_path": {"before": {"eV_against_the_top_on_the_structures_mesh": -0.75, "parting_C5–C7_Å": 1.46, "bonded": "C to 2 Ir (×3); C to 1 Ir (×3); O to 1 Ir"}, "top": {"eV_against_the_top_on_the_structures_mesh": 0.0, "parting_C5–C7_Å": 1.99, "bonded": "C to 2 Ir (×4); C to 1 Ir (×2); O to 1 Ir"}, "after": {"eV_against_the_top_on_the_structures_mesh": -0.11, "parting_C5–C7_Å": 2.38, "bonded": "C to 2 Ir (×4); C to 1 Ir (×2); O to 1 Ir"}}, "at_the_top": {"bonds_to_the_slab_Å": {"C1–Ir(s)": [2.09, 2.12], "C3–Ir(s)": [2.14, 2.29], "C4–Ir(s)": [2.08, 2.16], "C5–Ir(s)": [2.15, 2.17], "C7–Ir(s)": [2.01], "O8–Ir(s)": [2.11], "C12–Ir(s)": [2.14]}, "own_bonds_Å": {"C1–C3": 1.41, "C3–C4": 1.36, "C4–C5": 1.44, "C7–O8": 1.27, "C7–C9": 1.5, "C9–C12": 1.55}, "bader_charge_e": -0.93, "bader_charges_e": {"C1": -0.16, "C3": -0.27, "C4": -0.14, "C5": -0.19, "C7": 0.68, "O8": -1.04, "C9": 0.05, "C12": -0.12}, "work_function_eV": {"clean": 5.81, "with_it": 4.88}, "d_band_centre_of_the_bonded_atoms_when_clean_eV": -2.02, "largest_move_of_a_slab_atom_Å": 0.2, "wavenumbers_cm-1": "309i 127 178 207 267 270 312 322 371 376 392 397 461 477 554 563 585 604 655 723 827 832 876 926 968 1045 1064 1091 1115 1149 1178 1254 1368 1395 1409 1597 2909 2943 2995 3014 3026 3041", "structure_Å": "C1 0.00 0.00 1.58; H2 0.04 -0.53 2.53; C3 -0.05 1.40 1.51; C4 0.05 2.76 1.62; C5 1.15 3.68 1.74; H6 1.85 3.59 2.58; C7 0.50 5.55 1.93; O8 -0.77 5.53 2.02; C9 1.31 6.41 2.86; H10 0.87 6.43 3.87; H11 2.34 6.05 2.90; C12 1.26 7.82 2.21; H13 2.07 8.45 2.60; H14 0.29 8.28 2.45; Ir(s) -1.38 -0.42 0.06; Ir(s) 1.40 -0.41 0.04; Ir(s) -1.39 2.39 0.16; Ir(s) 1.52 2.30 0.10; Ir(s) 1.40 5.13 0.18; Ir(s) -1.46 5.12 0.07; Ir(s) 1.38 7.80 0.08"}}, "run_times": ["a search for a fragment's poses with the learned potential PET-MAD (94 atoms): 692 s on 16 vCPUs (AMD EPYC).", "a search for a step's saddles with the learned potential PET-MAD (94 atoms): 702 s on 16 vCPUs (AMD EPYC).", "rev-vdW-DF2 search for a saddle and its ends in our DFT code, with the learned potential PET-MAD choosing the steps (94 atoms): 619 s on 16 vCPUs (AMD EPYC).", "rev-vdW-DF2 relaxation of a slab in our DFT code (80 atoms): 58 s on 16 vCPUs (Intel Xeon).", "rev-vdW-DF2 single point on a slab in our DFT code, with a search for lower electronic states, 3 runs (80 to 94 atoms): 29 to 641 s each on 16 vCPUs (AMD EPYC).", "r²SCAN+rVV10 single point on a slab in our DFT code, with a search for lower electronic states, 2 runs (80 to 94 atoms): 193 to 534 s each on 16 vCPUs (AMD EPYC, Intel Xeon).", "optB88-vdW single point on a slab in our DFT code, with a search for lower electronic states, 2 runs (80 to 94 atoms): 49 to 126 s each on 16 vCPUs (AMD EPYC, Intel Xeon).", "RPBE single point on a slab in our DFT code, with a search for lower electronic states, 2 runs (80 to 94 atoms): 56 to 117 s each on 16 vCPUs (AMD EPYC, Intel Xeon).", "searches for saddles and their ends with a learned potential, and not DFT (94 atoms): 8 s on one shared H100.", "rev-vdW-DF2 force constants of an adsorbate by finite differences in our DFT code, 3 runs (94 atoms): 617 to 1,481 s each on 16 vCPUs (AMD EPYC, Intel Xeon)."]}